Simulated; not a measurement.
{"formula": "La3YN4", "space_group": "Pm-3m", "property": "relaxed structure and formation energy", "method": {"name": "r²SCAN", "program": "dft", "known_error": "On compounds other than oxides and halides in our tests, it missed measured formation enthalpies by 0.06 eV per atom and volumes by 1.6% on average. Its competing phases and elements may have used any of our builds. Put on one zero, their energies agreed within 0.13 meV per atom in nine of ten, but about one magnetic run in fifty ended in another state."}, "notes": ["A learned potential took the relaxation's first steps, and DFT finished it. No distortion of lower symmetry was looked for, except any that an order of spins or orbitals brings, so the crystal may be unstable against one.", "The hull is built from a list of measured and predicted phases of these elements, in the same method. Most of those were relaxed by a learned potential and then loosely by DFT, which in a few left the potential's cell as it was.", "In our tests the cohesive energies of 22 transition metals missed by 0.4 eV per atom on average, and a compound carries its elements' errors in proportion.", "A label such as N1 counts that element's sites, in the structure's order.", "The formation energy is relative to double hcp La, hcp Y (ferromagnetic in r²SCAN, unlike the real metal; the moments lower that metal by about 40 meV per Y atom) and N₂ molecules.", "Our list of phases has no other structure of this formula, so none was compared."], "caution": "Some of these results are doubtful; see the notes after them.", "values": {"formation_energy_eV_per_atom": -1.564, "energy_above_hull_meV_per_atom": 74, "cohesive_energy_eV_per_atom": 5.95, "band_gap_eV": 0.12, "gap_is_direct": true, "least_direct_gap_eV": 0.12, "density_g_per_cm3": 6.57, "volume_Å3_per_atom": 17.74, "magnetic_order": "none", "dimensions_of_bonding": 3, "is_polar": false, "nearest_neighbours_Å": {"La–N": 2.61, "Y–N": 2.61}, "neighbours": {"La": "6 N at 2.61 Å, 8 La at 3.69 Å and 4 Y at 3.69 Å [LaN₆ octahedron]", "Y": "6 N at 2.61 Å and 12 La at 3.69 Å [YN₆ octahedron]", "N1": "6 La at 2.61 Å", "N2": "4 La at 2.61 Å and 2 Y at 2.61 Å"}, "lowest_mixture_of_other_formulas": [{"formula": "LaN", "space_group": "I4mm", "share_of_atoms": 0.75, "formation_energy_eV_per_atom": -1.531, "structure_is_from": "our own calculations"}, {"formula": "YN", "space_group": "Fm-3m", "share_of_atoms": 0.25, "formation_energy_eV_per_atom": -1.959, "structure_is_from": "the Materials Project"}], "energy_above_that_mixture_meV_per_atom": 74}, "structure": {"cell": {"a": 5.217}, "sites": [["La", "3c", 0, 0.5, 0.5], ["Y", "1a", 0, 0, 0], ["N", "1b", 0.5, 0.5, 0.5], ["N", "3d", 0.5, 0, 0]], "relaxed_in": "r²SCAN", "before_relaxation": {"source": "a calculated one from the Alexandria database", "space_group": "Pm-3m", "cell": {"a": 5.22}, "sites": [["La", "3c", 0, 0.5, 0.5], ["Y", "1a", 0, 0, 0], ["N", "1b", 0.5, 0.5, 0.5], ["N", "3d", 0.5, 0, 0]]}}, "notes_on_the_results": {"notes": ["With a gap as narrow as this crystal's, r²SCAN can put the wrong valley lowest, as it does in Ge.", "Through its 6 N, La shares edges with 8 La and 4 Y, and corners with 6 La (La–N–La 180°). Through its 6 N, Y shares edges with 12 La, and corners with 6 Y (Y–N–Y 180°).", "The LaN in the mixture lies 12 meV per atom below a measured form, which is in space group Fm-3m (COD 1537959).", "No moments survive from a start with parallel spins.", "The band gap is direct, at Γ.", "In r²SCAN, a gap as narrow as this crystal's is often half the real one, or less."]}, "run_times": {"relaxation_and_ground_state": ["The learned potential PET-MAD, first guess at the structure, which DFT may not use (8 atoms): 11 s on 4 vCPUs (AMD EPYC).", "r²SCAN single point, 4 runs (8 atoms): from 5 s (5×5×5 k-mesh, spin-polarised, light settings) to 8 s (5×5×5 k-mesh, spin-polarised) on 4 vCPUs, summing to 26 s.", "r²SCAN relaxation (8 atoms, 7×7×7 k-mesh, 5 steps): 10 s on 4 vCPUs (AMD EPYC).", "r²SCAN single point with band energies, 3 runs (8 atoms, 256 k-points): from 6 s (bands at 44 k-points) to 7 s (bands at 2 k-points) on 4 vCPUs, summing to 19 s.", "Together these used 4.4 vCPU-minutes."]}}